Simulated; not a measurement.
{"formula": "MgP4O6Cl10", "space_group": "P-1", "property": "relaxed structure and formation energy", "method": {"name": "r²SCAN+rVV10", "program": "dft", "known_error": "On crystals of molecules or chains in our tests, it missed measured formation enthalpies by 0.07 eV per atom and volumes by 3% on average. Its competing phases and elements may have used one too. Put on one zero, their energies agreed within 0.13 meV per atom in nine of ten, but about one magnetic run in fifty ended in another state."}, "notes": ["The hull is built from a list of measured and predicted phases of these elements, in the same method. Most of those were relaxed by a learned potential and then loosely by DFT, which in a few left the potential's cell as it was.", "A label such as P1 counts that element's sites, in the structure's order.", "The formation energy is relative to hcp Mg, black P (measured enthalpies usually start from red P or else from white P, which lies higher), O₂ molecules and Cl₂ molecules.", "Our list of phases has no other structure of this formula, so none was compared.", "The gap in r²SCAN+rVV10 is typically 20 to 30% too narrow, by our tests."], "structure": {"cell": {"a": 9.792, "b": 10.677, "c": 11.229, "alpha": 110.49, "beta": 94.04, "gamma": 117.8}, "sites": [["Mg", "2i", 0.2421, 0.0161, 0.4456], ["P", "2i", 0.0163, 0.157, 0.4143], ["P", "2i", 0.0943, 0.2921, 0.8238], ["P", "2i", 0.3832, 0.7644, 0.3548], ["P", "2i", 0.4476, 0.1715, 0.2506], ["O", "2i", 0.0206, 0.8387, 0.3016], ["O", "2i", 0.142, 0.9632, 0.586], ["O", "2i", 0.169, 0.1699, 0.4626], ["O", "2i", 0.3072, 0.8549, 0.4085], ["O", "2i", 0.3216, 0.057, 0.2842], ["O", "2i", 0.4571, 0.1913, 0.5729], ["Cl", "2i", 0.0064, 0.87, 0.778], ["Cl", "2i", 0.0463, 0.254, 0.9813], ["Cl", "2i", 0.0453, 0.3711, 0.5106], ["Cl", "2i", 0.1025, 0.4913, 0.8578], ["Cl", "2i", 0.2319, 0.5372, 0.3168], ["Cl", "2i", 0.3174, 0.3408, 0.8357], ["Cl", "2i", 0.3422, 0.8119, 0.7099], ["Cl", "2i", 0.3896, 0.1156, 0.0574], ["Cl", "2i", 0.3889, 0.7478, 0.168], ["Cl", "2i", 0.4949, 0.3891, 0.3408]], "relaxed_in": "r²SCAN+rVV10", "before_relaxation": {"source": "a measured one from the Crystallography Open Database", "space_group": "P-1", "cell": {"a": 9.75, "b": 10.922, "c": 11.21, "alpha": 108.31, "beta": 96.15, "gamma": 116.19}, "sites": [["Mg", "2i", 0.2396, 0.0074, 0.4414], ["P", "2i", 0.0161, 0.1582, 0.416], ["P", "2i", 0.0921, 0.2839, 0.8281], ["P", "2i", 0.3975, 0.7824, 0.3479], ["P", "2i", 0.4418, 0.1739, 0.251], ["O", "2i", 0.0262, 0.8398, 0.2845], ["O", "2i", 0.136, 0.9335, 0.5693], ["O", "2i", 0.1552, 0.1488, 0.4562], ["O", "2i", 0.3111, 0.8569, 0.3942], ["O", "2i", 0.3288, 0.0722, 0.2937], ["O", "2i", 0.4429, 0.1658, 0.5804], ["Cl", "2i", 0.0208, 0.8719, 0.7735], ["Cl", "2i", 0.0641, 0.2605, 0.9906], ["Cl", "2i", 0.0717, 0.371, 0.5023], ["Cl", "2i", 0.0962, 0.4713, 0.854], ["Cl", "2i", 0.2659, 0.5688, 0.3184], ["Cl", "2i", 0.3015, 0.3215, 0.8288], ["Cl", "2i", 0.3487, 0.7998, 0.7054], ["Cl", "2i", 0.378, 0.1087, 0.0615], ["Cl", "2i", 0.3935, 0.7626, 0.1634], ["Cl", "2i", 0.471, 0.3735, 0.323]]}}, "values": {"formation_energy_eV_per_atom": -1.651, "energy_above_hull_meV_per_atom": 0, "cohesive_energy_eV_per_atom": 3.85, "band_gap_eV": 4.34, "gap_is_direct": true, "least_direct_gap_eV": 4.34, "density_g_per_cm3": 2.13, "volume_Å3_per_atom": 22.22, "magnetic_order": "none", "dimensions_of_bonding": 1, "is_polar": false, "nearest_neighbours_Å": {"P–O": 1.46, "P–Cl": 1.98, "Mg–O": 2.0}, "neighbours": {"Mg": "6 O at 2.00 to 2.13 Å [MgO₆ octahedron, angles 85 to 95°]", "P1 and P3": "2 O at 1.48 Å (122 to 123° apart) and 2 Cl at 2.02 to 2.06 Å", "P2 and P4": "1 O at 1.46 Å and 3 Cl at 1.98 to 2.00 Å", "O1, O2, O3, O4, O5 and O6": "1 P at 1.46 to 1.48 Å and 1 Mg at 2.00 to 2.13 Å", "Cl1, Cl2, Cl3, Cl4, Cl5, Cl6, Cl7, Cl8, Cl9 and Cl10": "1 P at 1.98 to 2.06 Å"}, "lowest_mixture_of_other_formulas": [{"formula": "POCl3", "space_group": "Pnma", "share_of_atoms": 0.714, "formation_energy_eV_per_atom": -1.275}, {"formula": "MgP2O6", "space_group": "C2/c", "share_of_atoms": 0.214, "formation_energy_eV_per_atom": -2.638}, {"formula": "MgCl2", "space_group": "R-3m", "share_of_atoms": 0.071, "formation_energy_eV_per_atom": -2.229, "structure_is_from": "the Materials Project"}], "energy_above_that_mixture_meV_per_atom": -16}, "measured": ["Measured at an unlisted temperature: a = 9.750 Å, b = 10.922 Å, c = 11.210 Å, α = 108.31°, β = 96.15° and γ = 116.19° (Acta Chemica Scandinavica 24, 59, 1970; COD 1527890). The relaxed volume is 4.2% smaller. In the measured cell, the relaxed fractional coordinates put the farthest atom 0.35 Å from its measured place. One P atom's nearest O in the measured crystal lies at 1.41 Å, and in the relaxed one those two lie 1.46 Å apart. Either the calculation or the measurement may be at fault, since published coordinates are often much less sure than the cell.", "Measured: density 2.04 g/cm³ (single crystal, X-ray density, X-ray diffraction).", "Measured: volume 23.18 Å³/atom (diffraction)."], "notes_on_the_results": {"notes": ["DFT reaches this structure both by itself and after a learned potential has taken the relaxation's first steps. No distortion of lower symmetry was looked for, except any that an order of spins or orbitals brings, so the crystal may be unstable against one.", "Through its 6 O, Mg shares corners with 6 P. Through their 2 O and 2 Cl, P1 and P3 each share corners with 2 Mg. Through their 1 O and 3 Cl, P2 and P4 each share a corner with 1 Mg.", "The strongest bonds, judged by their lengths, form chains, and the shortest contact between those is Cl–Cl at 3.33 Å.", "No moments survive from a start with parallel spins.", "The band gap is direct, at Γ."]}, "run_times": {"relaxation_and_ground_state": ["The learned potential PET-MAD, first guess at the structure, which DFT may not use (42 atoms): 17 s on 4 vCPUs (AMD EPYC).", "r²SCAN+rVV10 single point, 2 runs (42 atoms, 12 k-points, spin-polarised): 12 to 19 s each on 16 vCPUs.", "r²SCAN+rVV10 relaxation, 2 runs (42 atoms): 24 s (12 k-points, 11 steps) and 39 s (48 k-points, 2 steps) on 16 vCPUs (AMD EPYC).", "r²SCAN+rVV10 relaxation (42 atoms, 8 k-points, 9 steps): 5 s on one H100 GPU.", "r²SCAN+rVV10 single point with band energies, 2 runs (42 atoms, 12 k-points): 15 s (bands at 14 k-points) and 28 s (bands at 36 k-points) on 16 vCPUs (AMD EPYC).", "Together these used 38 vCPU-minutes and 5 s of an H100."]}}